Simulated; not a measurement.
{"formula": "CeTcAsN", "space_group": "P4/nmm", "property": "magnetic ground state among collinear orders", "method": {"name": "r²SCAN", "program": "dft", "known_error": "On metals with no moment on V to Ni or in an f shell in our tests, it told rightly whether a magnet has a net moment or is an antiferromagnet in 4 of 7, gave moments to 7 of 18 that have no magnetic order, and made weak magnets' moments several times too large. Its competing phases and elements may have used any of our builds. Put on one zero, their energies agreed within 0.13 meV per atom in nine of ten, but about one magnetic run in fifty ended in another state."}, "notes": ["The moments are spins alone, and a site's is that within a sphere whose radius is about 0.4 of its atom's shortest bond.", "The polarisation is averaged over about 0.1 eV.", "r²SCAN leaves the 4f electron of trivalent Ce at the Fermi level, which can make an insulator a metal. A partly filled 4f shell has several states in r²SCAN, and a calculation can end in one that is up to 0.1 eV per atom above the lowest.", "r²SCAN can give a metal moments that are too large, or that the real one lacks, and can choose the wrong order."], "caution": "Some of these results are doubtful; see the notes after them.", "values": {"magnetic_order": "ferromagnetic", "kind_of_order_is_decided_in_this_method": false, "net_moment_μB_per_formula_unit": 0.8, "magnetisation_T": 0.13, "site_moments_μB": {"Ce": -0.04, "Tc": 0.79, "As": -0.04}, "spin_polarisation_at_fermi_level_percent": 20, "list_of_orders": [{"order": "parallel spins", "energy_meV_per_magnetic_atom": 0}, {"order": "spins opposed in none of the Tc–Tc pairs at 2.82 Å and all at 8.82 Å", "energy_meV_per_magnetic_atom": 0.2}, {"order": "spins opposed in 1/4 of the Tc–Tc pairs at 2.82 Å and none at 8.82 Å (0.3 μB on Tc)", "energy_meV_per_magnetic_atom": 15.3}, {"order": "spins opposed in 1/4 of the Tc–Tc pairs at 2.82 Å and all at 8.82 Å (0.4 μB on Tc)", "energy_meV_per_magnetic_atom": 15.3}]}, "structure": {"origin_choice": 2, "cell": {"a": 3.983, "c": 8.816}, "sites": [["Ce", "2c", 0.25, 0.25, 0.3742], ["Tc", "2a", 0.75, 0.25, 0], ["As", "2c", 0.25, 0.25, 0.8291], ["N", "2b", 0.75, 0.25, 0.5]], "relaxed_in": "r²SCAN", "starting_structure": "a calculated one from the Alexandria database"}, "ground_state": {"method": "r²SCAN", "program": "dft", "energy_above_hull_meV_per_atom": 3}, "notes_on_the_results": {"notes": ["By their coarse meshes of k-points, the list's energies can be several meV off.", "The magnetic order is undecided, since the lowest states are too close to rank with confidence. One of them has opposed spins and no net moment, and the values are for another.", "This is the lowest state found from 12 collinear starts. The list's distances and energies, per Tc, are from rougher runs with fewer k-points, on the structure relaxed from parallel spins. With the full k-points, and relaxed only where that promised a gain, the best other state lies 0.1 meV per Tc higher. The list leaves out further states, from +16.7 up."]}}